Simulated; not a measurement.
{"formula": "NaMnPO4", "space_group": "Pnma", "property": "dielectric response", "method": {"name": "r²SCAN+U (U = 1.7 eV on Mn) finite displacements for the vibrations and the Born charges, by forces and Berry phases, and HSE06 perturbation theory for the electronic permittivity, at 0 K, in its magnetic order", "program": "dft", "known_error": "In our tests of this method on magnetic insulators in which HSE06 gave a value, most of them with a U, the electronic permittivity was typically 5% from the measured one (12 crystals, whose mean errors reached 10%), and the static one typically 7% (15, many measured at room temperature, whose mean errors reached 21%)."}, "notes": ["Perturbation theory here doesn't take r²SCAN with spin, so the electronic permittivity is HSE06's, on the same structure.", "The indices and the reflectance, at normal incidence, hold well below the gap and above the vibrations, and the polarisability is by Clausius and Mossotti's relation. A single permittivity is a mean over directions, and the single index and the reflectance follow from the mean electronic permittivity. The principal indices are listed lowest first, and the birefringence is their spread.", "Tensors have x along a and y in the plane of a and b, and a Born tensor is that of the atom at its site's listed position, with a row for each direction of the field. An element's sites are numbered in the structure's order.", "The listed frequencies are harmonic, at Γ and transverse, with each degenerate set given once. Stability away from Γ wasn't calculated.", "The remaining notes are on the crystal's structure and ground state.", "A real form can lie above another if it is made at high pressure or temperature. DFT can also misrank two forms, as r²SCAN puts rutile above anatase, and hcp Co above bcc.", "In our tests on oxides of divalent Mn or Ni, the gap in r²SCAN with a U was mostly too narrow, by up to 1.8 eV.", "r²SCAN+U can choose the wrong magnetic order, or give one to a crystal that really has none."], "caution": "The crystal's structure or ground state is in some doubt; see the notes after the results.", "values": {"static_permittivity": 15.2, "electronic_permittivity": 2.79, "ionic_permittivity": 12.4, "refractive_index": 1.67, "principal_refractive_indices": [1.662, 1.673, 1.678], "birefringence": 0.016, "reflectance_below_the_gap": 0.063, "electronic_polarisability_Å3_per_formula_unit": 7.14, "static_permittivity_tensor": [[15.7, 0, 0], [0, 18.6, 0], [0, 0, 11.3]], "electronic_permittivity_tensor": [[2.8, 0, 0], [0, 2.76, 0], [0, 0, 2.81]], "born_charges_e": [{"site": "Na", "mean": 1.1, "tensor": [[1.12, 0, -0.01], [0, 1.08, 0], [-0.04, 0, 1.11]]}, {"site": "Mn", "mean": 2.48, "tensor": [[2.42, 0.19, 0.24], [-0.09, 2.52, -0.17], [0.13, 0.19, 2.5]]}, {"site": "P", "mean": 3.5, "tensor": [[3.65, 0, 0.13], [0, 3.23, 0], [-0.17, 0, 3.62]]}, {"site": "O1", "mean": -1.85, "tensor": [[-2.8, 0, -0.07], [0, -1.55, 0], [0.12, 0, -1.19]]}, {"site": "O2", "mean": -1.8, "tensor": [[-1.47, 0, -0.58], [0, -1.45, 0], [-0.55, 0, -2.48]]}, {"site": "O3", "mean": -1.72, "tensor": [[-1.46, -0.35, -0.37], [-0.39, -1.91, -0.58], [-0.4, -0.55, -1.78]]}], "infrared_active_frequencies_cm-1": [55, 78, 92, 119, 133, 147, 159, 169, 191, 195, 197, 198, 210, 232, 232, 235, 236, 310, 316, 322, 418, 443, 444, 547, 548, 562, 575, 594, 927, 928, 968, 987, 1032, 1053, 1054], "permittivity_that_each_adds": [3.79, 1.83, 1.33, 1.12, 0.02, 0.24, 0.25, 0.52, 0.1, 0.1, 0.75, 0.02, 0.0, 0.11, 0.18, 0.12, 0.55, 0.23, 0.11, 0.2, 0.0, 0.01, 0.02, 0.06, 0.04, 0.01, 0.02, 0.1, 0.03, 0.06, 0.14, 0.03, 0.15, 0.15, 0.03], "other_optical_frequencies_cm-1": [57, 84, 96, 104, 104, 138, 147, 151, 151, 175, 177, 178, 183, 192, 210, 210, 221, 222, 253, 259, 261, 273, 280, 302, 317, 420, 421, 431, 445, 446, 549, 554, 562, 563, 591, 607, 614, 929, 934, 958, 1015, 1019, 1069, 1081, 1104, 1106], "highest_polar_longitudinal_frequency_cm-1": 1143}, "measured": ["Measured: refractive index 1.674 (natrophilite, single crystal, at 589 nm, middle principal value, natural mineral, minor Fe for Mn).", "Measured: refractive index 1.674 (natrophilite, olivine type, at 589 nm, middle principal value, natural mineral).", "Measured: refractive index 1.671 (natrophilite, at 589 nm, least principal value)."], "structure": {"cell": {"a": 9.11, "b": 6.889, "c": 5.097}, "sites": [["Na", "4c", 0.1484, 0.25, 0.4748], ["Mn", "4a", 0, 0, 0], ["P", "4c", 0.3235, 0.25, 0.973], ["O", "4c", 0.1522, 0.25, 0.9582], ["O", "4c", 0.3789, 0.25, 0.2605], ["O", "8d", 0.1214, 0.5679, 0.3317]], "relaxed_in": "r²SCAN+U (U = 1.7 eV on Mn)", "starting_structure": "a measured one from the Crystallography Open Database"}, "ground_state": {"method": "r²SCAN+U", "program": "dft", "energy_above_hull_meV_per_atom": 9, "magnetic_order": "antiferromagnetic"}, "notes_on_the_results": {"notes": ["Of the 12.4 that the ions add to the mean permittivity, 3.79 comes from the vibration at 55 cm⁻¹ (kinetic energy 88% Mn), 1.83 from that at 78 cm⁻¹ (63% O, 13% P, 12% Mn and 11% Na) and 1.33 from that at 92 cm⁻¹ (36% Na, 34% O and 28% Mn). The polar vibrations' mean frequency, weighted by what each adds and taken over inverse squares, is 81 cm⁻¹.", "The lowest optical vibration's kinetic energy is 88% Mn, and the highest one's 60% O and 39% P.", "The structure's symmetry forbids piezoelectricity.", "For comparison, the crystal was relaxed again and calculated wholly in PBEsol, with a U of 3.9 eV on Mn. Its volume there is 0.4% larger. Its gap on the k-mesh is then 3.56 eV. That gives a mean electronic permittivity of 3.04 and a static one of 17.6, with the lowest vibration at 47 cm⁻¹. That relaxation, and any run in PBEsol with phonons or Berry phases, count in this record's times, but not in its values.", "The remaining notes are on the crystal's structure and ground state.", "The crystal lies 9 meV per atom above another structure of this formula, one from the Materials Project in space group Pnma too but with its atoms arranged differently."]}, "run_times": {"this_property": ["r²SCAN+U finite-difference Γ-point phonons with their ground state (28 atoms, 36 k-points, spin-polarised): 5.5 min on 16 vCPUs (AMD EPYC).", "r²SCAN+U single point with Berry-phase polarisation, 26 runs (28 atoms, 60 k-points, spin-polarised): 9 to 62 s each on 16 vCPUs, summing to 15 min.", "HSE06 single point (28 atoms, 12 k-points, spin-polarised): 29 s on 16 vCPUs (Intel Xeon).", "HSE06 DFPT permittivity and Born charges with their ground state (28 atoms, 12 k-points, further k-points of its own for the field's response, spin-polarised): 7.0 min on 32 vCPUs (Intel Xeon).", "PBEsol+U single point (28 atoms, 36 k-points, spin-polarised): 19 s on 4 vCPUs (AMD EPYC).", "PBEsol+U single point (28 atoms, 120 k-points, spin-polarised): 17 s on 16 vCPUs (AMD EPYC).", "PBEsol+U relaxation (28 atoms, 36 k-points, spin-polarised, 5 steps): 13 s on 16 vCPUs (AMD EPYC).", "PBEsol+U single point with band energies, 2 runs (28 atoms, 120 k-points, spin-polarised): 21 s (bands at 25 k-points) and 28 s (bands at 75 k-points) on 16 vCPUs (AMD EPYC).", "PBEsol+U DFPT Γ-point phonons, permittivity and Born charges with their ground state (28 atoms, 36 k-points, further k-points of its own for the field's response, spin-polarised): 1.9 min on 16 vCPUs (AMD EPYC).", "Together these used 10 vCPU-hours."]}}